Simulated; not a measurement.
{"formula": "LaP", "space_group": "Fm-3m", "property": "a calculation that gave no result", "of": "relaxed structure and ground state", "method": {"name": "HSE06", "program": "VASP 6.6.1", "in_general": "The crystal is relaxed with density functional theory in VASP, a plane-wave PAW code, using HSE06, a hybrid functional with a quarter of exact exchange at short range, with spin. DFT starts from a learned potential's guess (PET-MAD or PET-OMat) where that lies near the starting structure, and from the starting structure too where the guess goes far. A few collinear magnetic orders are tried wherever a moment survives, and the relaxation keeps the starting symmetry unless such an order lowers it. All this is at 0 K, for perfectly ordered crystals, without zero-point energy, spin–orbit coupling, a Hubbard U or long-range dispersion forces. VASP gives the energies, forces and stresses, and our own optimiser moves the atoms and the cell, with the stress corrected for the finite cutoff."}, "notes": ["Its times may leave out other runs that it had begun."], "structure": {"relaxed_in": null, "starting_structure": "a measured one from the Crystallography Open Database", "before_relaxation": {"space_group": "Fm-3m", "cell": {"a": 6.025}, "sites": [["La", "4a", 0, 0, 0], ["P", "4b", 0.5, 0.5, 0.5]]}}, "notes_on_the_results": {"notes": ["The electrons did not reach self-consistency."]}, "run_times": {"this_calculation": ["VASP, r²SCAN single point, 3 runs (2 atoms): from 22 s (7×7×7 k-mesh) to 43 s (1,024 k-points) on 4 vCPUs (AMD EPYC), summing to 99 s.", "The learned potential PET-OMat, finite-difference Hessian to precondition DFT's relaxation, 2 runs (2 atoms): 5 s each on 4 vCPUs (AMD EPYC).", "VASP, r²SCAN relaxation (2 atoms, 6×6×6 k-mesh, 3 steps): 77 s on 4 vCPUs (AMD EPYC).", "VASP, HSE06 relaxation, with its SCF unconverged (2 atoms, 4×4×4 k-mesh): 23 min on 16 vCPUs (AMD EPYC).", "VASP, check of an input that wasn't run, unfinished: 2 s on 16 vCPUs (AMD EPYC).", "Together these used 6.3 vCPU-hours."]}}